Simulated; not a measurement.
{"formula": "Fe7ZnAl4", "space_group": "P-3m1", "property": "Bader charges", "method": {"name": "r²SCAN, with Bader's analysis of the density", "program": "our DFT code", "known_error": "In our tests on over 100 crystals, our DFT code's and VASP's mean charges of an element differed by 0.01 e in the median, and by about 0.3 e at most, in perchlorates, where our DFT code's match a calculation with all the electrons."}, "notes": ["Sites are numbered by element in the order of the structure's list, and are given only where an element's atoms differ by 0.05 e or more.", "A Bader charge is not an oxidation state: in a salt it's usually smaller, and in an alloy it also counts how the atoms share the space.", "Our own script averages the atoms' charges, and gives any maximum of the density on a bond between two like atoms of a non-metal or metalloid to those atoms.", "Electrons between the atoms, as in an electride, count as an atom's unless the density has a maximum there.", "The remaining notes are on the crystal's structure and ground state.", "r²SCAN puts the magnetic metals Cr, Fe and Co too low in energy beside many of their compounds, so one that has been made can seem unstable, most of all where that element is among its competing phases.", "r²SCAN can give a metal moments that are too large, or that the real one lacks, and can choose the wrong order."], "structure": {"cell": {"a": 4.139, "c": 10.144}, "sites": [["Fe", "1a", 0, 0, 0], ["Fe", "2c", 0, 0, 0.2384], ["Fe", "2d", "1/3", "2/3", 0.1825], ["Fe", "2d", "1/3", "2/3", 0.4231], ["Zn", "1b", 0, 0, 0.5], ["Al", "2d", "1/3", "2/3", 0.6678], ["Al", "2d", "1/3", "2/3", 0.9237]], "relaxed_in": "r²SCAN", "starting_structure": "a calculated one from the Alexandria database"}, "values": {"mean_charges_e": {"Fe": -0.67, "Zn": -0.15, "Al": 1.21}, "charges_of_unlike_sites_e": {"Fe1": -1.41, "Fe2": -0.49, "Fe3": -0.54, "Fe4": -0.6}, "mean_basin_volumes_Å3": {"Fe": 14.7, "Zn": 12.8, "Al": 8.6}}, "ground_state": {"method": "r²SCAN", "program": "our DFT code", "energy_above_hull_meV_per_atom": 59, "magnetic_order": "ferromagnetic"}, "run_times": {"this_property": ["Our DFT code, r²SCAN single point with Bader charges (12 atoms, 576 k-points, spin-polarised): 34 s on 16 vCPUs (AMD EPYC)."]}}